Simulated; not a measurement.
{"formula": "SrNi2AsN", "space_group": "Cmcm", "property": "orbital make-up of the electronic states", "method": {"name": "r²SCAN, with Löwdin's projections of the states", "program": "our DFT code", "known_error": "In our tests on 61 crystals, our DFT code and VASP agreed within 0.05 eV on a centre and 1 point on a share nine times in ten, but another choice of orbitals often changes a share by 10 to 60% of itself, and typically moves a centre by 0.1 eV, or by 0.3 for an early metal's d and 0.7 for a metal's p."}, "notes": ["Our DFT code projects the states on free atoms' orbitals, made orthogonal by Löwdin's method, and our own script averages over energy, so counts and shares are approximate.", "A shell's centre is the mean energy of the middle 80% of its filled states, over all its element's atoms, and its marks are the means around their 10% and 90% points. Its count includes its share of the bonds, so a formally empty shell has one too.", "What a shell has below the lowest energy that is counted, as in the 2s bands of N, O and F, is left out, so its count can be short.", "Energies are from the Fermi level, and states are counted down to −12 eV, or −17 for As 4s. A shell may have gaps between its marks, so its centre is a mean and needn't be a level. Weight in a distant band can pull a mark far out, and the centre too.", "Densities of states are of both spins, and are converged to about 5%, except beside narrow peaks and in dips. Those at the Fermi level are averaged over about 0.1 eV, so beside a steep edge they take in its tail.", "The rest of the states lies in shells that aren't named, such as most elements' outer s, or in no orbital, as between the atoms. Most metals' empty p shells aren't projected on, so their neighbours' counts and shares take in part of that weight.", "The empty d shell of Sr is projected on for the shares, and not for the counts.", "The d shell of Sr is wide enough to take in part of the neighbours' states, so its weight at the Fermi level can be too high.", "The remaining notes are on the crystal's structure and ground state.", "r²SCAN can give a metal moments that are too large, or that the real one lacks, and can choose the wrong order."], "caution": "The crystal's structure or ground state is in some doubt; see the notes after the results.", "structure": {"cell": {"a": 3.873, "b": 11.157, "c": 6.847}, "sites": [["Sr", "4c", 0, 0.4558, 0.25], ["Ni", "8f", 0, 0.1592, 0.0565], ["As", "4c", 0, 0.7304, 0.25], ["N", "4a", 0, 0, 0]], "relaxed_in": "r²SCAN", "starting_structure": "a calculated one from the Alexandria database"}, "values": {"filled_shells": {"Ni 3d": {"electrons_per_atom": 8.7, "centre_eV": -2.42, "lower_mark_eV": -4.6, "upper_mark_eV": -0.9}, "As 4s": {"electrons_per_atom": 1.7, "centre_eV": -11.94, "lower_mark_eV": -12.5, "upper_mark_eV": -8.1}, "As 4p": {"electrons_per_atom": 4.1, "centre_eV": -4.12, "lower_mark_eV": -6.1, "upper_mark_eV": -1.1}, "N 2p": {"electrons_per_atom": 4.4, "centre_eV": -3.79, "lower_mark_eV": -5.8, "upper_mark_eV": -0.8}}, "states_at_the_fermi_level_per_eV_per_atom": 0.45, "mean_states_per_eV_per_atom_in_ranges_from_the_fermi_level": {"−1.5 to 0 eV": 0.76, "−0.3 to 0 eV": 0.42, "0 to 0.3 eV": 0.6, "0 to 1.5 eV": 0.5}, "shares_at_the_fermi_level_percent": {"Ni 3d": 55, "As 4p": 17, "N 2p": 16, "Sr 4d": 6, "As 4s": 1, "the rest": 5}, "states_at_the_fermi_level_per_eV_per_atom_of_its_element": {"Sr 4d": 0.14, "Ni 3d": 0.62, "As 4s": 0.029, "As 4p": 0.37, "N 2p": 0.35}}, "ground_state": {"method": "r²SCAN", "program": "our DFT code", "energy_above_hull_meV_per_atom": 71, "magnetic_order": "antiferromagnetic"}, "notes_on_the_results": {"notes": ["Within 1.5 eV of the Fermi level the density of states, per eV and atom and averaged over about 0.1 eV, is highest (1.39) at the lower end of that range. Within 1.5 eV of the Fermi level it is lowest (0.20) at the upper end of that range.", "The remaining notes are on the crystal's structure and ground state.", "In its magnetic order, a distortion shifts atoms by up to 0.01 Å, which is averaged out in the structure that is given."]}, "run_times": {"this_property": ["Our DFT code, r²SCAN single point with density of states, 2 runs (20 atoms, 175 k-points, 1,080-point k-mesh for the density of states, spin-polarised): 2.3 to 2.4 min each on 16 vCPUs (AMD EPYC).", "Of these, the runs added for the analysis of the shells (methods run: r²SCAN) used 37 vCPU-minutes.", "Of these, the runs added for the analysis of the Fermi level (methods run: r²SCAN) used 38 vCPU-minutes.", "A calculation may also rest on runs that weren't added for it."]}}